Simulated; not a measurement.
{"material": "amorphous Ti₆₉Ge₂₁Hf₁₀ oxide", "family": "optical oxide films and glasses", "design": {"base": "Ti", "second": "Hf", "second_percent": 10, "third": "Ge", "third_percent": 21, "fourth": null, "fourth_percent": 0}, "nominal_atomic_percent": {"Ge": 7.0, "Hf": 3.33, "O": 66.67, "Ti": 23.0}, "method": "One cell of this glass, which learned potentials quenched from the melt and DFT then relaxed. One cell's values scatter about the glass's. Springs kept the hot anions from pairing. So fast a quench leaves more disorder than a real glass has, and the composition may really crystallise or unmix. VASP then calculated the cells in r²SCAN+rVV10 at one k-point, without spin. A cell counts as relaxed if no force is over 0.15 eV/Å. A learned potential proposes how the ions follow a strain or a field, and directions in which it slides are pinned. That can leave one cell's modulus a fifth too high. The moduli are Voigt's averages, an upper bound. Neighbours are counted within 1.32 times the cation's usual distance to its three nearest anions, and their means are over the cations. The mean bond length averages each kind of bond's median. The formation energy is from the elements' crystals and molecules, whose runs had their own cutoff and k-meshes, with no correction. The electrons' responses are plain r²SCAN's. The spectrum is of independent electrons on a finer mesh, with the empty bands raised by HSE06's shift. Tauc's line is fitted where α is 30,000 to 200,000 per cm, and no gap is given where it ends well below the cells' lowest transitions. The index is at 633 nm, from ε∞ in a finite field, with that spectrum's dispersion.", "check_against_measurements": {"summary": "Against measurements on dense films and bulk glasses of oxides and oxynitrides, this method's mean error, and its root-mean-square error in a change, were: density 1% low and 5% (45 cases); Young's modulus 18% low and 21% (29 cases); index 1% high and 3% (34 cases); dielectric constant κ 3% low and 37% (76 cases); Tauc gap 13% low and 23% (31 cases, and 1 with no value). Over amorphous materials of all sorts, they were 1% high and 2% for 50 bond lengths, and 1% high and 13% for 53 coordination numbers. No formation energy or thermal conductivity was compared.", "properties": {"density": {"bar": "met", "least_change_taken_as_resolved": "12%"}, "Young's modulus": {"bar": "missed, with an error in a change of 21% (23% among films), against a bar of 11% and 64% for predicting no change", "least_change_taken_as_resolved": "26%"}, "refractive index": {"bar": "missed, with an error in a change of 4.1% among films, against a bar of 3.5% and 19% for predicting no change", "least_change_taken_as_resolved": "7%"}, "dielectric constant κ": {"bar": "missed, with an error in a change of 37% (45% among films), against a bar of 15% and 90% for predicting no change", "least_change_taken_as_resolved": "57%"}, "Tauc gap": {"bar": "missed, with an error in a change of 23%, against a bar of 9% and 39% for predicting no change", "least_change_taken_as_resolved": "26%"}, "mean bond length": {"bar": "missed, with an error in a change of 2.7% among films, against a bar of 2% and 22% for predicting no change", "least_change_taken_as_resolved": "4%"}, "mean coordination number": {"bar": "missed, with an error in a change of 13% (15% among films), against a bar of 10% and 69% for predicting no change", "least_change_taken_as_resolved": "17%"}}}, "atoms_in_the_cell": {"Ge": 7, "Hf": 3, "O": 66, "Ti": 23}, "density_g_per_cm3": 4.502, "youngs_modulus_gpa": 101.005, "mean_coordination": 5.364, "mean_bond_length_angstrom": 1.924, "formation_energy_ev_per_atom": -2.999, "static_dielectric_constant": 19.52, "refractive_index": 2.211, "tauc_gap_ev": 4.191, "bulk_modulus_gpa": 93.46, "shear_modulus_gpa": 38.263, "electronic_dielectric_constant": 4.646, "hse06_gap_between_levels_at_gamma_ev": 4.242, "failures": [], "structure_from_the_learned_potential": {"cubic_cell_side_angstrom": 10.571, "positions_angstrom": {"Ge": [[1.694, 3.743, 6.474], [1.106, 1.86, 2.411], [4.526, 4.382, 6.216], [10.046, 6.466, 3.904], [3.982, 9.862, 9.237], [4.14, 6.347, 3.741], [0.72, 8.166, 7.887]], "Hf": [[10.518, 9.011, 1.463], [6.729, 9.928, 7.27], [7.616, 9.304, 10.226]], "O": [[10.361, 5.084, 2.879], [3.497, 7.508, 4.868], [6.147, 3.555, 5.862], [7.517, 8.182, 8.368], [1.932, 1.969, 6.528], [6.158, 2.829, 0.199], [6.671, 7.884, 0.794], [10.121, 1.47, 7.071], [6.128, 4.451, 8.765], [3.06, 5.462, 2.637], [5.198, 5.309, 4.709], [1.626, 4.358, 8.118], [0.189, 4.71, 0.057], [8.437, 2.244, 1.661], [8.687, 6.165, 4.94], [2.582, 5.46, 0.174], [3.436, 8.166, 9.001], [9.995, 7.546, 6.938], [0.13, 3.997, 5.767], [0.746, 0.445, 1.445], [5.444, 7.149, 2.845], [3.148, 0.271, 7.989], [7.818, 8.783, 5.883], [8.278, 0.016, 8.713], [5.384, 0.446, 6.173], [1.546, 9.076, 0.232], [1.086, 2.023, 9.397], [9.469, 7.986, 3.062], [2.688, 1.135, 2.721], [9.027, 0.344, 3.633], [8.202, 3.193, 4.497], [5.286, 5.395, 0.716], [4.28, 2.052, 4.795], [4.409, 10.121, 2.723], [4.522, 3.108, 2.291], [8.115, 5.373, 0.518], [0.541, 9.821, 8.4], [9.294, 7.973, 0.009], [1.578, 9.047, 2.908], [0.293, 2.174, 3.906], [4.185, 3.064, 7.423], [3.565, 3.248, 10.082], [8.94, 5.877, 8.556], [2.748, 10.213, 5.264], [6.487, 1.776, 8.193], [6.463, 10.412, 1.063], [3.651, 8.213, 1.162], [0.868, 7.019, 9.207], [2.027, 8.135, 6.748], [2.902, 4.405, 5.44], [6.396, 1.372, 3.493], [8.529, 3.349, 6.944], [3.574, 0.172, 0.112], [1.643, 3.314, 1.518], [10.558, 9.336, 5.106], [7.159, 5.746, 6.659], [5.723, 9.89, 9.117], [7.824, 0.924, 6.141], [5.228, 8.564, 6.854], [7.116, 9.334, 3.296], [8.542, 3.049, 9.407], [4.313, 5.846, 7.212], [0.798, 6.962, 1.27], [1.016, 6.87, 4.525], [7.146, 5.102, 2.96], [8.889, 10.164, 1.031]], "Ti": [[9.823, 6.265, 10.1], [8.849, 9.307, 4.381], [3.522, 0.888, 6.154], [1.635, 8.65, 4.73], [1.215, 5.243, 1.769], [9.716, 2.541, 5.322], [3.853, 7.531, 6.877], [8.406, 1.737, 8.057], [7.761, 4.574, 7.972], [5.76, 8.973, 2.21], [7.272, 4.84, 4.72], [7.785, 3.42, 0.479], [8.241, 7.274, 6.986], [7.805, 0.618, 2.235], [3.944, 4.268, 1.055], [1.68, 3.735, 9.788], [6.673, 6.161, 1.5], [2.737, 10.018, 1.596], [4.493, 1.522, 3.1], [1.095, 0.921, 7.989], [2.488, 7.457, 0.031], [6.421, 1.794, 5.303], [5.274, 2.914, 8.987]]}}, "structure_relaxed_by_dft": {"cubic_cell_side_angstrom": 10.569, "positions_angstrom": {"Ge": [[1.67, 3.746, 6.458], [1.1, 1.861, 2.408], [4.516, 4.375, 6.212], [10.036, 6.473, 3.907], [3.976, 9.863, 9.231], [4.139, 6.349, 3.741], [0.718, 8.173, 7.888]], "Hf": [[10.517, 8.995, 1.458], [6.724, 9.936, 7.275], [7.612, 9.308, 10.225]], "O": [[10.329, 5.09, 2.862], [3.505, 7.515, 4.872], [6.146, 3.548, 5.865], [7.522, 8.181, 8.374], [1.931, 1.97, 6.528], [6.189, 2.779, 0.19], [6.685, 7.885, 0.804], [10.122, 1.481, 7.068], [6.123, 4.445, 8.783], [3.064, 5.465, 2.624], [5.199, 5.295, 4.698], [1.625, 4.362, 8.106], [0.196, 4.715, 0.057], [8.463, 2.238, 1.667], [8.676, 6.17, 4.949], [2.577, 5.451, 0.168], [3.425, 8.168, 8.989], [9.985, 7.563, 6.933], [0.1, 3.994, 5.753], [0.749, 0.427, 1.455], [5.443, 7.144, 2.836], [3.148, 0.276, 7.979], [7.82, 8.801, 5.896], [8.271, 0.019, 8.72], [5.389, 0.461, 6.179], [1.555, 9.07, 0.233], [1.09, 2.033, 9.401], [9.463, 7.988, 3.051], [2.688, 1.132, 2.712], [8.991, 0.382, 3.686], [8.191, 3.192, 4.497], [5.307, 5.37, 0.727], [4.279, 2.062, 4.783], [4.406, 10.114, 2.723], [4.531, 3.101, 2.279], [8.115, 5.37, 0.505], [0.535, 9.83, 8.408], [9.3, 7.975, 0.0], [1.604, 9.023, 2.896], [0.298, 2.163, 3.91], [4.188, 3.052, 7.424], [3.573, 3.269, 10.084], [8.939, 5.881, 8.545], [2.762, 10.207, 5.252], [6.49, 1.766, 8.201], [6.459, 10.422, 1.069], [3.656, 8.197, 1.153], [0.863, 7.013, 9.201], [2.024, 8.148, 6.74], [2.891, 4.397, 5.426], [6.394, 1.363, 3.489], [8.517, 3.351, 6.946], [3.576, 0.172, 0.116], [1.644, 3.314, 1.516], [10.561, 9.335, 5.085], [7.149, 5.739, 6.664], [5.725, 9.88, 9.126], [7.823, 0.939, 6.152], [5.234, 8.564, 6.864], [7.125, 9.316, 3.297], [8.561, 3.043, 9.41], [4.318, 5.85, 7.199], [0.803, 6.96, 1.264], [1.019, 6.863, 4.527], [7.163, 5.117, 2.964], [8.885, 10.149, 1.054]], "Ti": [[9.818, 6.264, 10.091], [8.841, 9.321, 4.39], [3.526, 0.896, 6.141], [1.646, 8.645, 4.722], [1.192, 5.237, 1.771], [9.692, 2.522, 5.318], [3.849, 7.537, 6.885], [8.408, 1.741, 8.059], [7.752, 4.578, 7.978], [5.761, 8.973, 2.211], [7.266, 4.84, 4.727], [7.796, 3.409, 0.479], [8.232, 7.276, 6.986], [7.81, 0.619, 2.232], [3.936, 4.288, 1.076], [1.693, 3.744, 9.783], [6.69, 6.161, 1.5], [2.726, 10.018, 1.596], [4.492, 1.516, 3.089], [1.099, 0.931, 7.996], [2.488, 7.446, 0.032], [6.426, 1.796, 5.291], [5.268, 2.903, 8.988]]}}, "run_times": ["melt and quench on the learned potential PET-MAD-S 1.6 (with VASP's single points, to correct its pressure), 6 runs (99 to 102 atoms): 3,142 to 4,383 s each on 4 vCPUs (Intel Xeon).", "r²SCAN+rVV10 relaxation in VASP, 6 runs (99 to 102 atoms): 498 to 2,288 s each on 16 vCPUs (AMD EPYC, Intel Xeon).", "r²SCAN response to a field in VASP, 4 runs (99 to 102 atoms): 1,381 to 3,530 s each on 16 vCPUs (AMD EPYC, Intel Xeon).", "r²SCAN+rVV10 force constants in VASP, 4 runs (99 to 102 atoms): 928 to 1,408 s each on 16 vCPUs (AMD EPYC, Intel Xeon).", "r²SCAN+rVV10 elastic constants in VASP, 6 runs (99 to 102 atoms): 1,984 to 3,178 s each on 16 vCPUs (AMD EPYC, Intel Xeon).", "HSE06 levels in VASP, 4 runs (99 to 102 atoms): 222 to 483 s each on 16 vCPUs (AMD EPYC, Intel Xeon).", "r²SCAN optical spectrum in VASP, 4 runs (99 to 102 atoms): 877 to 1,246 s each on 16 vCPUs (AMD EPYC)."]}